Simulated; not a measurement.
{"film": "amorphous In–Ga–Zn oxide (In:Ga:Zn = 2:1:3)", "defect": "an oxygen vacancy", "method": "Plane-wave PAW DFT in VASP 6.6.1, with the potentials In_d, Ga_d_GW, Zn, O and H, at 450 eV, in a periodic amorphous cell of about 72 metal atoms, made self-consistent at the one k-point (¼, ¼, ¼). Each run begins with a rough one in PBEsol, which in a charged cell gives a BRMIX warning, as it starts from neutral atoms. Every run is a single point at a structure that r²SCAN relaxed in our DFT code, in a cell that a learned potential had quenched. A defect's structure is a minimum from a search about one site. It needn't be the lowest there, nor its charge the stable one. The cell has one defect for about 100 O, and a uniform background cancels any charge. Its O are matched to the perfect film's by the least movement, which also names any vacant site, and a distance from the defect is from the nearest of that site and its H. The O K edge is the absorption of X-rays by one O's 1s electron, in the dipole approximation, as the mean of three polarisations. The cell is made self-consistent, without spin, with a whole 1s electron or half of one taken from that O and from the cell, in the meta-GGA r²SCAN or LAK. With that density held, the empty levels are found at four special k-points. A line's energy is its level, plus the cost in total energy of the whole hole in the same functional, plus one constant for each method, which puts crystalline ZnO's highest peak at 537.6 eV, the median of seven published spectra, which span 1.1 eV. Lines are Gaussians, 1 eV wide at half height, and there are no vibrations or excitations of a second electron. Everything is for 528 to 548 eV. The edge is where the cross-section first reaches 0.25 Mb, the mean energy is weighted by it, and a peak is a maximum that stands out by 3% of the highest. An initial-state shift is the depth of r²SCAN's 1s level with no hole, less the mean in the perfect cell. For that, the levels of the half of the atoms that lie furthest from the defect are aligned with the perfect cell's. The O is the hydroxyl's, or at a vacancy the one within 4 Å whose level the vacancy changes most, up or down. It's compared with the O at the same site of the perfect film. A film's spectrum would be the mean over all its O. In, Ga and Zn count as bonded to O within 2.65, 2.35 and 2.5 Å, and to H within 2.45, 2.2 and 2.25, and H to O within 1.3.", "film's_making": "The film is modelled by 7 cubic, periodic and stoichiometric cells of 162 atoms, with no surface and no hydrogen of their own. A learned potential cooled each from a melt, at 10 K/ps from 1,900 to 700 K, at no pressure. 3 more of this film's cells were dropped for beginning to crystallise. r²SCAN relaxed the cells to zero pressure, though a cube keeps a shear stress of about 1 GPa, and aged them: it put a vacancy (neutral, and +2) or a proton at each O, or a hydride beside each metal atom, relaxed, undid that and relaxed again, and kept any form that was over 0.04 eV lower with no O–O or metal–metal bond. A wider search can still find lower ones. A sputtered or ALD film isn't made so, and its structure may differ.", "known_errors": "At three sites in r²SCAN with a whole hole, a 3×3×3 mesh in place of the four k-points changed the cross-section by 1% on average, and moved the edge and peaks by at most 0.1 eV, though a faint peak can come or go. No larger cell was tried, and no second code has repeated a spectrum.", "lab_check": "Six measured peaks of crystalline β-Ga₂O₃, In₂O₃ and Mg(OH)₂ were compared with our nearest ones. On the scale that we had fixed beforehand, from the highest peaks of ZnO and MgO, r²SCAN's with a whole hole were 1.0 eV off on average, or 30% of the peaks' spacing, which misses our bar of 15%. That matched different peaks of MgO, so after seeing the spectra we set the scale here on ZnO alone. On it the miss is 0.5 eV (15%) with a whole hole in either functional, which is no fresh test. Half a hole does as well on the oxides, but gives no separate first peak in the hydroxide. The heights weren't checked, and we found no measured spectrum of a film like these or of a defect.", "series": "O K edges: oxygen vacancies in amorphous In–Ga–Zn oxide (In:Ga:Zn = 2:1:3)", "cell": {"name": "cell 1, site 117", "atoms_with_no_defect": "In24 Ga12 Zn36 O90", "side_Å": 12.56, "film's_density_g/cm³": 6.06}, "charge": "0", "metals_about_the_vacant_site_in_the_perfect_film": "In2Zn", "atoms_within_4_Å_of_the_defect_or_described_below,_by_their_numbers_in_this_cell,_xyz_in_Å": "the vacant site: 0.00 0.00 0.00; Zn 48: 1.55 0.29 0.59; In 20: 0.45 -1.22 -1.38; In 18: -1.20 0.04 1.72; O 91: -1.25 2.13 1.24; O 74: -2.77 0.11 0.12; O 158: 0.52 0.64 -2.69; O 97: 1.76 2.22 0.14; O 127: 2.66 -0.63 -0.98; O 106: -1.47 -1.99 1.84; O 115: 0.85 -3.02 -0.12; O 118: 0.34 0.26 3.19; In 2: 0.95 2.62 -1.82; O 105: -1.69 -1.50 -2.51; O 153: 2.91 -0.65 1.60; Zn 65: -3.02 -1.41 -1.03; Zn 42: 0.42 3.27 1.12; In 21: -2.77 2.10 -0.56; O 107: -1.17 3.26 -1.44; In 7: -1.00 -3.58 0.64; O 154: -2.64 1.41 -2.62", "about_this_form": ["In r²SCAN this form's highest filled level lies over the conduction edge or within 0.3 eV of it, so in a larger cell the band may take its electrons."], "O": "atom 106", "is": "the most changed O within 4 Å", "neighbours_(and_how_many_O_each_metal_has)": "Zn at 1.94 Å (4 O), In at 2.04 Å (5 O), In at 2.05 Å (5 O)", "from_the_defect_Å": 3.08, "in_the_perfect_film": "Zn at 1.92 Å (4 O), In at 2.04 Å (5 O), In at 2.06 Å (6 O)", "moved_from_there_Å": 0.11, "initial-state_shift_in_r²SCAN_eV": -0.97, "of_which_the_change_from_the_perfect_film_eV": 0.2, "absorption_in_the_perfect_film": {"cross-section_in_Mb_at_every_0.5_eV_from_528_eV": {"r²SCAN, whole hole": "0.00 0.00 0.00 0.01 0.05 0.11 0.20 0.30 0.45 0.60 0.63 0.64 0.63 0.65 0.63 0.55 0.55 0.64 0.64 0.63 0.76 0.92 0.94 0.85 0.74 0.65 0.61 0.58 0.49 0.39 0.34 0.32 0.31 0.31 0.31 0.30 0.30 0.28 0.28 0.31 0.32", "r²SCAN, half a hole": "0.00 0.00 0.02 0.04 0.09 0.16 0.24 0.35 0.50 0.57 0.61 0.64 0.68 0.71 0.65 0.60 0.64 0.65 0.61 0.67 0.85 1.04 1.09 1.03 0.95 0.90 0.86 0.75 0.60 0.51 0.44 0.40 0.40 0.40 0.38 0.37 0.34 0.33 0.35 0.35 0.34", "LAK, whole hole": "0.00 0.00 0.00 0.02 0.05 0.11 0.20 0.30 0.45 0.57 0.59 0.62 0.64 0.66 0.62 0.55 0.57 0.65 0.63 0.61 0.74 0.88 0.90 0.82 0.71 0.62 0.58 0.55 0.47 0.38 0.34 0.31 0.30 0.30 0.31 0.30 0.29 0.27 0.28 0.31 0.32"}, "peaks_in_eV_(and_Mb)": {"r²SCAN, whole hole": "534.6 (0.66), 536.7 (0.65), 538.8 (0.95)", "r²SCAN, half a hole": "534.4 (0.71), 536.3 (0.66), 538.9 (1.09)", "LAK, whole hole": "534.5 (0.66), 536.6 (0.66), 538.8 (0.91)"}, "edge_eV": {"r²SCAN, whole hole": 531.29, "r²SCAN, half a hole": 531.08, "LAK, whole hole": 531.28}, "mean_energy_eV": {"r²SCAN, whole hole": 538.52, "r²SCAN, half a hole": 538.75, "LAK, whole hole": 538.48}}, "absorption_with_the_defect": {"cross-section_in_Mb_at_every_0.5_eV_from_528_eV": {"r²SCAN, whole hole": "0.00 0.00 0.00 0.03 0.08 0.16 0.24 0.30 0.42 0.58 0.66 0.63 0.61 0.59 0.55 0.50 0.54 0.60 0.61 0.62 0.73 0.88 0.92 0.86 0.79 0.68 0.60 0.58 0.52 0.44 0.40 0.37 0.34 0.33 0.34 0.31 0.28 0.26 0.26 0.28 0.30", "r²SCAN, half a hole": "0.00 0.01 0.04 0.08 0.15 0.23 0.28 0.36 0.50 0.63 0.67 0.66 0.65 0.61 0.58 0.57 0.61 0.62 0.59 0.66 0.82 0.97 1.02 1.05 1.00 0.89 0.82 0.75 0.64 0.56 0.51 0.45 0.43 0.44 0.41 0.36 0.32 0.31 0.33 0.34 0.33", "LAK, whole hole": "0.00 0.00 0.01 0.03 0.08 0.16 0.23 0.29 0.42 0.57 0.63 0.62 0.61 0.60 0.54 0.50 0.54 0.60 0.60 0.61 0.72 0.85 0.88 0.83 0.76 0.66 0.58 0.56 0.50 0.43 0.39 0.36 0.33 0.33 0.33 0.30 0.27 0.25 0.26 0.29 0.30"}, "peaks_in_eV_(and_Mb)": {"r²SCAN, whole hole": "533.0 (0.66), 538.9 (0.92)", "r²SCAN, half a hole": "533.0 (0.67), 536.2 (0.63), 539.5 (1.05)", "LAK, whole hole": "533.1 (0.63), 538.9 (0.88)"}, "edge_eV": {"r²SCAN, whole hole": 531.13, "r²SCAN, half a hole": 530.71, "LAK, whole hole": 531.22}, "mean_energy_eV": {"r²SCAN, whole hole": 538.55, "r²SCAN, half a hole": 538.69, "LAK, whole hole": 538.53}}, "change_from_the_perfect_film_eV": {"edge": {"r²SCAN, whole hole": -0.15, "r²SCAN, half a hole": -0.37, "LAK, whole hole": -0.06}, "mean energy": {"r²SCAN, whole hole": 0.03, "r²SCAN, half a hole": -0.05, "LAK, whole hole": 0.05}}, "run_times": ["r²SCAN ground state, with core levels and field gradients, in VASP, 2 runs (161 to 162 atoms): 639 to 709 s each on 16 vCPUs (AMD EPYC).", "r²SCAN single point with a core hole, and its absorption at that density, in VASP, 2 runs (161 to 162 atoms): 984 to 1,963 s each on 16 vCPUs (AMD EPYC).", "r²SCAN single point with half a core hole, and its absorption at that density, in VASP, 2 runs (161 to 162 atoms): 1,457 to 1,609 s each on 16 vCPUs (Intel Xeon).", "LAK single point with a core hole, and its absorption at that density, in VASP, 2 runs (161 to 162 atoms): 2,686 to 4,378 s each on 16 vCPUs (AMD EPYC, Intel Xeon).", "LAK ground state, with core levels and field gradients, in VASP, 2 runs (161 to 162 atoms): 606 to 653 s each on 16 vCPUs (AMD EPYC, Intel Xeon)."]}